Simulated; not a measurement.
{"formula": "Sr2CaIn2As4", "space_group": "C2/m", "property": "Seebeck coefficient against doping and temperature", "of": {"carriers": "electrons"}, "method": {"name": "Boltzmann equation at a constant relaxation time, on HSE06's bands with spin–orbit coupling, as our own script fitted them to its levels and r²SCAN's", "program": "The DFT code and BoltzTraP2 26.3.1", "known_error": "In our tests on 16 doped crystals with gaps under 1 eV in r²SCAN, it missed 66 measured coefficients by 20 μV/K in the median, and nine in ten by under 70."}, "notes": ["BoltzTraP2 interpolated the bands from 461 k-points that symmetry leaves distinct, and misses further points near the edges by about 1 meV.", "Each mass is that of one parabolic band with as many electrons and the same conductivity or Seebeck coefficient. Those are of the electrons alone, and count the undoped crystal's own among them.", "While one sign of carrier conducts, the coefficient depends on how the relaxation time changes with energy, and not on its length. The second set of values has scattering in proportion to the density of states, which in doped crystals missed measurements by more, nearly always falling short, and sometimes had the wrong sign.", "Doping only moves the Fermi level in the static crystal's bands, which is crude at 10²¹ per cm³. Phonon drag and polarons are left out, and whether the crystal can be so doped or so heated isn't calculated."], "caution": "Some of these results are doubtful; see the notes after them.", "structure": {"cell": {"a": 16.069, "b": 4.22, "c": 7.514, "beta": 108.08}, "sites": [["Sr", "4i", 0.1218, 0, 0.5473], ["Ca", "2a", 0, 0, 0], ["In", "4i", 0.3331, 0, 0.0019], ["As", "4i", 0.2174, 0, 0.2253], ["As", "4i", 0.4797, 0, 0.2697]], "relaxed_in": "r²SCAN+rVV10", "starting_structure": "a calculated one from the Alexandria database"}, "values": {"net_doping_per_cm3": [1e+18, 1e+19, 1e+20, 1e+21], "seebeck_coefficient_microvolt_per_K": {"300 K": [-401, -209, -82, -22], "600 K": [-510, -318, -159, -46], "900 K": [-360, -385, -212, -70]}, "seebeck_coefficient_with_scattering_by_density_of_states_microvolt_per_K": {"300 K": [-358, -168, -19, -2], "600 K": [-437, -242, -71, -13], "900 K": [-375, -297, -121, -21]}, "seebeck_coefficient_by_axis_microvolt_per_K": {"best conducting": {"300 K": [-399, -207, -87, -19], "600 K": [-517, -324, -171, -42], "900 K": [-524, -399, -222, -63]}, "second": {"300 K": [-403, -210, -68, -29], "600 K": [-488, -296, -124, -55], "900 K": [-84, -341, -172, -86]}, "third": {"300 K": [-437, -242, -94, -77], "600 K": [-521, -335, -154, -111], "900 K": [1, -369, -213, -138]}}, "conductivity_over_relaxation_time_1e18_per_ohm_m_s": {"300 K": [0.1, 1.0, 8.6, 59], "600 K": [0.091, 0.9, 8.2, 57], "900 K": [0.14, 0.81, 7.5, 54]}, "conductivity_over_relaxation_time_by_axis_1e18_per_ohm_m_s": {"best conducting": {"300 K": [0.22, 2.1, 18, 150], "600 K": [0.19, 1.9, 18, 150], "900 K": [0.28, 1.8, 17, 130]}, "second": {"300 K": [0.08, 0.79, 6.6, 17], "600 K": [0.068, 0.66, 5.4, 19], "900 K": [0.12, 0.52, 4.4, 21]}, "third": {"300 K": [0.011, 0.11, 1.4, 5.4], "600 K": [0.012, 0.12, 1.2, 7.4], "900 K": [0.034, 0.12, 1.1, 8.7]}}, "undoped_seebeck_coefficient_microvolt_per_K": {"600 K": -225, "900 K": -159}, "undoped_seebeck_coefficient_with_scattering_by_density_of_states_microvolt_per_K": {"600 K": -448, "900 K": -285}, "undoped_seebeck_coefficient_by_axis_microvolt_per_K": {"best conducting": {"600 K": -679, "900 K": -501}, "second": {"600 K": 203, "900 K": 218}, "third": {"600 K": 308, "900 K": 186}}, "undoped_conductivity_over_relaxation_time_1e18_per_ohm_m_s": {"600 K": 0.0057, "900 K": 0.11}, "undoped_conductivity_over_relaxation_time_by_axis_1e18_per_ohm_m_s": {"best conducting": {"600 K": 0.0085, "900 K": 0.17}, "second": {"600 K": 0.0065, "900 K": 0.12}, "third": {"600 K": 0.0021, "900 K": 0.036}}, "undoped_carriers_of_each_sign_per_cm3": {"600 K": 4.1e+16, "900 K": 8.7e+17}, "fermi_level_above_the_conduction_band_bottom_eV": {"300 K": [-0.06, 0.01, 0.14, 0.42], "600 K": [-0.18, -0.05, 0.11, 0.41], "900 K": [-0.29, -0.14, 0.06, 0.39]}, "conductivity_mass_in_electron_masses": {"300 K": [0.28, 0.28, 0.33, 0.48], "600 K": [0.31, 0.31, 0.35, 0.49], "900 K": [0.35, 0.35, 0.38, 0.52]}, "seebeck_mass_in_electron_masses": {"300 K": [0.49, 0.48, 0.62, 0.73], "600 K": [0.58, 0.59, 0.72, 0.77], "900 K": [0.69, 0.7, 0.76, 0.8]}, "highest_power_factor_over_relaxation_time_1e10_W_per_m_K2_s": {"300 K": 9.9, "600 K": 25, "900 K": 40}, "doping_at_that_power_factor_per_cm3": {"300 K": 3e+20, "600 K": 3e+20, "900 K": 3e+20}, "seebeck_coefficient_at_that_power_factor_microvolt_per_K": {"300 K": -67, "600 K": -113, "900 K": -142}, "with_a_coefficient_of_at_least_100_microvolt_per_K": {"highest_power_factor_over_relaxation_time_1e10_W_per_m_K2_s": {"300 K": 4.9}, "doping_at_that_power_factor_per_cm3": {"300 K": 3e+19}, "seebeck_coefficient_at_that_power_factor_microvolt_per_K": {"300 K": -134}}, "gap_of_these_bands_eV": 0.73}, "ground_state": {"method": "r²SCAN+rVV10", "program": "dft", "energy_above_hull_meV_per_atom": 60, "magnetic_order": "none"}, "notes_on_the_results": {"notes": ["The bands are r²SCAN's, corrected by a fit to HSE06's own levels at 38 k-points. Near the edges the fit misses a point that is left out of it by about 5 meV, on average.", "The bands have a gap of 0.73 eV, against a gap of 0.47 eV in r²SCAN with spin–orbit coupling. HSE06 was made self-consistent on a thin k-mesh, which can widen a narrow gap by about 0.05 eV.", "Within 0.3 eV of their bottom, the conduction bands have minima at the zone-boundary point k = (1, 0, −0.5) (one valley), at Γ (one valley, 0.13 eV higher) and at the zone-boundary point k = (1, 0, 0) (one valley, 0.18 eV higher). Here k is in the reciprocal axes of the conventional cell. Valleys with a barrier of under 15 meV between them count as one.", "The undoped crystal's own electrons and holes change the coefficient by 10 μV/K or more up to 10¹⁸ per cm³ at 900 K, and the second set's often at heavier doping and lower temperature too. Those values hang on the gap, and on giving electrons and holes the same relaxation time.", "The undoped values hang on the gap, and the coefficient above all on the assumption that electrons and holes have the same relaxation time. At 600 K they hold only for a perfect crystal, since a real one's defects can outnumber so few carriers. At 300 K the gap is too wide for the sums to give them.", "The values without an axis are for grains of all orientations side by side. In so low a symmetry the axes are the conductivity's principal ones, which are found anew at each doping and temperature. It can conduct under 5% as well along the third as it does at best, so the coefficient there is of little use, and a few carriers of the other sign can set it.", "The highest power factor is sought among the dopings of 10¹⁷ to 10²¹ per cm³ that give the coefficient the carriers' own sign, and leave the Fermi level within 0.5 eV of the gap. At 300 K its coefficient is under 100 μV/K in size, so the carriers' own conduction of heat would leave a poor thermoelectric.", "The remaining notes are on the crystal's structure and ground state.", "In r²SCAN+rVV10, a gap as narrow as this crystal's is often half the real one, or less."]}, "run_times": {"this_property": ["r²SCAN single point, 2 runs (9 atoms): 10 s (36 k-points) and 23 s (160 k-points) on 4 vCPUs (AMD EPYC).", "r²SCAN single point with band energies (9 atoms, 96 k-points, bands at 178 k-points): 14 s on 16 vCPUs (AMD EPYC).", "r²SCAN single point with band energies, 2 runs (9 atoms, 96 k-points): 20 s (bands at 15 k-points) and 24 s (bands at 42 k-points) on 4 vCPUs (AMD EPYC).", "r²SCAN+SOC single point with band energies, 10 runs (9 atoms, 80 k-points): from 14 s (bands at 5 k-points) to 70 s (bands at 87 k-points) on 16 vCPUs (Intel Xeon), summing to 6.1 min.", "Gaussian-process model of a hybrid's correction to the bands, 3 runs: 1 to 2 s each on 4 vCPUs (AMD EPYC), summing to 4 s.", "HSE06+SOC single point with band energies, 2 runs (9 atoms, 16 k-points, light settings): 1.7 min (bands at 13 k-points) and 2.5 min (bands at 18 k-points) on 16 vCPUs (Intel Xeon).", "BoltzTraP2, band interpolation and Boltzmann transport (9 atoms, 7 bands, 461 irreducible k-points): 23 s on 4 vCPUs (AMD EPYC).", "BoltzTraP2, band interpolation and search for valleys (9 atoms, 7 bands, 461 irreducible k-points): 19 s on 4 vCPUs (AMD EPYC).", "Together these used 2.9 vCPU-hours."]}}